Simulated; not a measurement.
{"formula": "Ti2RuPdSb2", "space_group": "I-42d", "property": "large polarons", "method": {"name": "r²SCAN, by Fröhlich's model and Feynman's solution of it, from the band masses, the Born charges and the vibrations at Γ", "program": "dft", "known_error": "In our tests on six simple semiconductors and halides, the electrons' coupling lay within 20% of the value that follows from measurements in five (listed by Devreese, arXiv:cond-mat/0004497) and was half of it in CuCl (whose measured phonon we took from memory), and holes, edges of d or f bands and compounds of Pb, Bi or Po weren't tested."}, "notes": ["Spin–orbit coupling is left out. Where an edge is made of the levels of Sb, other than s levels, it can change that carrier's mass severalfold, and the other values change with the mass.", "Masses are in electron masses, at the polar phonons' energy from each band edge, and α is the Fröhlich coupling. The model leaves out short-range forces, which can trap a carrier whatever its α.", "Here k is in the reciprocal vectors of the cell that is given."], "caution": "Some of these results are doubtful; see the notes after them.", "values": {"electron_frohlich_coupling": 0.427, "electron_polaron_binding_meV": 14, "electron_polaron_mass_m_e": 1.6, "hole_frohlich_coupling": 0.379, "hole_polaron_binding_meV": 13, "hole_polaron_mass_m_e": 0.98, "mean_longitudinal_polar_phonon_meV": 33}, "structure": {"cell": {"a": 6.149, "c": 12.252}, "sites": [["Ti", "8d", 0.239, 0.25, 0.125], ["Ru", "4a", 0, 0, 0], ["Pd", "4b", 0, 0, 0.5], ["Sb", "8d", 0.7522, 0.25, 0.125]], "relaxed_in": "r²SCAN", "starting_structure": "a calculated one from the Open Quantum Materials Database"}, "ground_state": {"method": "r²SCAN", "program": "dft", "energy_above_hull_meV_per_atom": 0, "magnetic_order": "none"}, "notes_on_the_results": {"notes": ["ε∞ is 19.21 and ε₀ is 29.1, and 1/ε∞ − 1/ε₀, as a mean over directions, is 0.0176. The longitudinal polar modes that screen most lie between 29 and 35 meV.", "Electrons, at a point near k = (0, 0, 0.73): the conductivity mass is 1.4, and α uses ⟨√m⟩² = 1.4. Summed over the polar modes, α is 0.43, and with a mean phonon of 33 meV the length √(ħ/2mω) is 9.1 Å. The polaron is bound by 14.2 meV, and its mass is 1.6.", "Holes, at Γ: the conductivity mass is 0.92, and α uses ⟨√m⟩² = 1.1, over 3 bands. Summed over the polar modes, α is 0.38, and with a mean phonon of 33 meV the length √(ħ/2mω) is 10.2 Å. The polaron is bound by 12.6 meV, and its mass is 0.98. By direction and band, the masses run from about 0.29 to 5.1 or more, so one mass stands for them only roughly.", "Each band within 0.12 eV of an edge is calculated out to 0.4 Å⁻¹ from it, and interpolated smoothly between the calculated directions. The conductivity mass is from the carriers' mean squared speed in those bands, by Boltzmann's weights. Their kT is set to two fifths of the phonons' energy, so that a parabolic band's current would be carried at that energy.", "For the coupling and the range of masses, a band is taken as a parabola in each direction, which understates α and the polaron's mass where it flattens further out. Where it doesn't reach the phonons' energy, the parabola is fitted where it comes nearest to that, and is rough. In the coupling, a split-off band counts by its Boltzmann factor at 300 K, or is left out if it's over 0.04 eV away and flat in some direction. A polaron's mass is the conductivity mass times the factor that Feynman's whole solution gives for the ellipsoid that best fits its band.", "With so narrow a calculated gap, ε∞ and a light band's mass can be far off, and the polarons' values with them.", "The remaining notes are on the crystal's structure and ground state.", "Without spin–orbit coupling, a narrow gap in r²SCAN of a compound of Sb, Te, Hg or Tl can be too wide as well as too narrow."]}, "run_times": {"this_property": ["r²SCAN DFPT Γ-point phonons, permittivity and Born charges with their ground state (12 atoms, 5×5×5 k-mesh, further k-points of its own for the field's response): 79 s on 16 vCPUs (Intel Xeon).", "r²SCAN single point with band energies, 4 runs (12 atoms, 5×5×5 k-mesh): from 20 s (bands at 1 k-point) to 38 s (bands at 49 k-points) on 4 vCPUs (Intel Xeon), summing to 2.1 min.", "r²SCAN single point with band energies (12 atoms, 5×5×5 k-mesh, bands at 169 k-points): 83 s on 4 vCPUs (Intel Xeon).", "Together these used 35 vCPU-minutes."]}}